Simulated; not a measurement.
{"formula": "Cu2GaAlO4", "space_group": "P-3m1", "property": "surface energy and band edges", "of": {"face": "(1 0 -1 1)", "termination": "half a plane of Ga, with O at 0.61 Å beneath it as cut"}, "method": {"name": "r²SCAN on a slab, with HSE06 for the band edges that are marked so", "program": "dft", "known_error": "In our tests on ten faces, ionisation energies were on average 0.4 eV off in HSE06 and 0.8 in r²SCAN, and up to 1.1 and 1.7 too low (MgO), and seven faces' affinities 0.3 and 0.4 eV off on average, and up to 0.9 and 1.2; the surface energy is untested."}, "notes": ["The band edges given are the crystal's own.", "The surface stress is rough: in our test on one face of a metal, it went from 0.8 to 1.9 N/m with the mesh and the thickness.", "The cut leaves half of one plane on each side, and a face that ends in a whole plane can have very different values.", "The cut breaks 11.8 Cu–Cu (2.90 Å), 8.9 Ga–O (1.97 Å) and 5.9 Al–O (1.93 Å) bonds per nm², for the two new faces together.", "The Cu–Cu pairs were taken for bonds by their distances alone. Here those atoms are at most weakly bonded to each other, so those pairs are better read as contacts.", "The slab is bare and stoichiometric. A learned potential (PET-OMat) chose its cut and starting positions, from which r²SCAN relaxed it, with its middle held. A reconstruction may have been missed.", "The remaining notes are on the crystal's structure and ground state.", "r²SCAN binds monovalent Cu in oxides too weakly against divalent Cu and the metal, by about 0.1 eV for each Cu atom in our test against measurement. So it makes Cu₂O unstable against CuO and Cu, though the real one is stable.", "r²SCAN puts Cu's and Ag's filled d levels too high, so such a compound's gap is typically 0.8 to 1.5 eV too narrow, and can close."], "caution": "Some of these results are doubtful; see the notes after them.", "values": {"surface_energy_J_per_m2": 1.45, "ionisation_energy_eV": 4.36, "electron_affinity_eV": 2.64, "ionisation_energy_hse06_eV": 4.76, "electron_affinity_hse06_eV": 1.87, "work_function_eV": 4.15, "gap_at_face_eV": 0.0, "tensile_surface_stress_averaged_over_directions_N_per_m": 0.6, "outer_atoms_move_out_from_slab_middle_A": {"Ga": -0.26}}, "structure": {"cell": {"a": 2.905, "c": 11.375}, "sites": [["Cu", "2d", "1/3", "2/3", 0.2534], ["Ga", "1a", 0, 0, 0], ["Al", "1b", 0, 0, 0.5], ["O", "2d", "1/3", "2/3", 0.0905], ["O", "2d", "1/3", "2/3", 0.4167]], "relaxed_in": "r²SCAN", "starting_structure": "a calculated one from the Open Quantum Materials Database", "slab": {"atoms": 128, "thickness_A": 19.7, "surface_cell": {"a": 5.81, "b": 11.74, "gamma": 82.9}}}, "ground_state": {"method": "r²SCAN", "program": "dft", "energy_above_hull_meV_per_atom": 10, "magnetic_order": "none"}, "notes_on_the_results": {"notes": ["The face has states of its own at the Fermi level. Moments or a larger reconstruction could open a gap and lower the energy.", "HSE06 was run on a mesh that is coarse for a slab with no gap, so its band edges are less sure.", "HSE06 changes the step in potential across the face by 0.4 eV, far more than usual, so its band edges are less sure."]}, "run_times": {"this_property": ["The learned potential PET-OMat, first guess at the structure, which DFT may not use (8 atoms): 18 s on 4 vCPUs (AMD EPYC).", "The learned potential PET-OMat, screening and relaxations of candidate slabs, 3 runs (at most 128 atoms): from 46 s (1 face) to 4.7 min (14 faces) on 16 vCPUs, summing to 7.6 min.", "r²SCAN relaxation in a fixed cell, 6 runs (cell with vacuum): from 24 s (40 atoms, 12 k-points, 5 steps) to 1.7 min (128 atoms, 8 k-points, 5 steps) on 16 vCPUs (AMD EPYC), summing to 5.4 min.", "r²SCAN single point, 8 runs (cell with vacuum): from 18 s (40 atoms, 14 k-points) to 1.9 min (128 atoms, 15 k-points) on 16 vCPUs (AMD EPYC), summing to 6.7 min.", "r²SCAN single point, 4 runs: from 9 s (8 atoms, 140 k-points) to 37 s (40 atoms, 10 k-points, cell with vacuum) on 4 vCPUs (AMD EPYC), summing to 88 s.", "r²SCAN single point with band energies, 3 runs (cell with vacuum): from 41 s (56 atoms, 14 k-points, bands at 27 k-points) to 3.4 min (128 atoms, 15 k-points, bands at 22 k-points) on 16 vCPUs (AMD EPYC), summing to 5.7 min.", "r²SCAN single point with band energies, 2 runs (8 atoms, bands at 1 k-point): 6 s (98 k-points) and 7 s (128 k-points) on 4 vCPUs (AMD EPYC).", "HSE06 single point with band energies (8 atoms, 128 k-points, bands at 3 k-points): 14 s on 16 vCPUs (AMD EPYC).", "HSE06 single point, 2 runs (cell with vacuum): 6.5 min (40 atoms, 10 k-points) and 13 min (56 atoms, 6 k-points) on 16 vCPUs (AMD EPYC).", "HSE06 single point (80 atoms, 6 k-points, cell with vacuum): 30 min on 32 vCPUs (AMD EPYC).", "Together these used 28 vCPU-hours.", "These runs were for 3 cuts of its faces together."]}}